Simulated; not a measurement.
{"formula": "Co2PdGa3", "space_group": "P4/mmm", "property": "magnetic moments under pressure", "method": {"name": "r²SCAN, from cells of slightly less and more volume with the shape and atoms relaxed, at 0 K", "program": "dft", "known_error": "In our tests of r²SCAN on three strongly magnetic metals, the net moment's fall with pressure was within 12% of the measured one in two of them, but three times too small in YFe₂, and in 29 crystals whose d ln m/d ln V was 1 or more, another meta-GGA found no magnetic order in half, and typically differed by a factor of two in the rest."}, "notes": ["The remaining notes are on the crystal's structure and ground state.", "r²SCAN puts the magnetic metals Cr, Fe and Co too low in energy beside many of their compounds, so one that has been made can seem unstable, most of all where that element is among its competing phases.", "r²SCAN can give a metal moments that are too large, or that the real one lacks, and can choose the wrong order."], "values": {"log_moment_slope_with_log_volume": 1.83, "hydrostatic_bulk_modulus_GPa": 172}, "structure": {"cell": {"a": 2.929, "c": 8.836}, "sites": [["Co", "2g", 0, 0, 0.3395], ["Pd", "1a", 0, 0, 0], ["Ga", "1d", 0.5, 0.5, 0.5], ["Ga", "2h", 0.5, 0.5, 0.1887]], "relaxed_in": "r²SCAN", "starting_structure": "a calculated one from the Alexandria database"}, "ground_state": {"method": "r²SCAN", "program": "dft", "energy_above_hull_meV_per_atom": 41, "magnetic_order": "ferromagnetic"}, "notes_on_the_results": {"notes": ["With 2% less and more volume (steps of 0.02 in ln V), and the shape and atoms relaxed, in the same magnetic order, the pressure changes by +3.62 and −3.27 GPa, which is a bulk modulus of 172 GPa. Each 1% of volume changes a by 0.34% and c by 0.31%.", "The integral of the spin density's size, which is 0.36 μB per atom, changes by −3.63% when squeezed and by +3.71% when stretched, so d ln m/d ln V is 1.83. The net moment changes by −0.057 and +0.059 μB per formula unit."]}, "run_times": {"this_property": ["r²SCAN relaxation in a fixed cell, 7 runs (6 atoms, 1,152 k-points, spin-polarised): from 10 s (1 step) to 29 s (4 steps) on 16 vCPUs, summing to 1.7 min."]}}